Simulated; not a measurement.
{"formula": "YScBr6", "space_group": "C2", "property": "relaxed structure and formation energy", "method": {"name": "r²SCAN+rVV10", "program": "dft", "known_error": "On layered crystals in our tests, it missed measured formation enthalpies by 0.08 eV per atom and volumes by 1.9% on average. Its competing phases and elements may have used any of our builds. Put on one zero, their energies agreed within 0.13 meV per atom in nine of ten, but about one magnetic run in fifty ended in another state."}, "notes": ["A learned potential took the relaxation's first steps, and DFT finished it. No distortion of lower symmetry was looked for, except any that an order of spins or orbitals brings, so the crystal may be unstable against one.", "The hull is built from a list of measured and predicted phases of these elements, in the same method. Most of those were relaxed by a learned potential and then loosely by DFT, which in a few left the potential's cell as it was.", "In our tests the cohesive energies of 22 transition metals missed by 0.4 eV per atom on average, and a compound carries its elements' errors in proportion.", "A label such as Br1 counts that element's sites, in the structure's order.", "Through its 6 Br, Y shares edges with 3 Sc. Through its 6 Br, Sc shares edges with 3 Y.", "Our list of phases has no other structure of this formula, so none was compared.", "The gap of a halide in r²SCAN+rVV10 is typically 25 to 35% too narrow, by our tests."], "values": {"formation_energy_eV_per_atom": -2.038, "energy_above_hull_meV_per_atom": 4, "cohesive_energy_eV_per_atom": 4.22, "band_gap_eV": 3.42, "gap_is_direct": true, "least_direct_gap_eV": 3.42, "density_g_per_cm3": 3.95, "volume_Å3_per_atom": 32.25, "magnetic_order": "none", "dimensions_of_bonding": 2, "is_polar": true, "nearest_neighbours_Å": {"Sc–Br": 2.65, "Y–Br": 2.78}, "neighbours": {"Y": "6 Br (2 at 2.78 and 4 at 2.79 Å) [YBr₆ octahedron, angles 84 to 93°]", "Sc": "6 Br (2 at 2.65 and 4 at 2.66 Å) [ScBr₆ octahedron]", "Br1": "1 Sc at 2.66 Å and 1 Y at 2.79 Å", "Br2": "1 Sc at 2.65 Å and 1 Y at 2.78 Å", "Br3": "1 Sc at 2.66 Å and 1 Y at 2.79 Å"}, "shortest_distances_of_other_pairs_Å": {"Y–Sc": 3.96}, "lowest_mixture_of_other_formulas": [{"formula": "ScBr3", "space_group": "R-3", "share_of_atoms": 0.5, "formation_energy_eV_per_atom": -1.954, "structure_is_by_analogy": true}, {"formula": "YBr3", "space_group": "C2/m", "share_of_atoms": 0.5, "formation_energy_eV_per_atom": -2.13, "structure_is_from": "the Materials Project"}], "energy_above_that_mixture_meV_per_atom": 4}, "structure": {"cell": {"a": 6.873, "b": 11.89, "c": 6.714, "beta": 109.85}, "sites": [["Y", "2a", 0, 0, 0], ["Sc", "2a", 0, 0.3327, 0], ["Br", "4c", 0.23, 0.1739, 0.249], ["Br", "4c", 0.2343, 0.3363, 0.7577], ["Br", "4c", 0.2439, 0.488, 0.2451]], "relaxed_in": "r²SCAN+rVV10", "before_relaxation": {"source": "a guess, made by putting other elements into another crystal's structure, and relaxing or resizing it with learned potentials", "space_group": "C2", "cell": {"a": 6.974, "b": 12.052, "c": 7.062, "beta": 109.13}, "sites": [["Y", "2a", 0, 0, 0], ["Sc", "2a", 0, 0.3336, 0], ["Br", "4c", 0.2205, 0.1746, 0.2319], ["Br", "4c", 0.2306, 0.3425, 0.7662], ["Br", "4c", 0.2447, 0.4847, 0.233]]}}, "notes_on_the_results": {"notes": ["The strongest bonds, judged by their lengths, form layers, and the shortest contact between those is Br–Br at 3.84 Å.", "The formation energy is relative to hcp Y (ferromagnetic in r²SCAN+rVV10, unlike the real metal; the moments lower that metal by about 40 meV per Y atom), hcp Sc (ferromagnetic in r²SCAN+rVV10, unlike the real metal; the moments lower that metal by about 40 meV per Sc atom) and solid Br₂.", "No moments survive from a start with parallel spins.", "The band gap is direct, at the zone-boundary point k = (0, 1, 0). The valence bands are as high at Γ, to within 0.01 eV. Here k is in the reciprocal axes of the conventional cell."]}, "run_times": {"relaxation_and_ground_state": ["The learned potential PET-MAD, first guess at the structure, which DFT may not use (8 atoms): 11 s on 4 vCPUs (Intel Xeon).", "r²SCAN+rVV10 single point (8 atoms, 36 k-points, spin-polarised): 14 s on 4 vCPUs (Intel Xeon).", "r²SCAN+rVV10 relaxation (8 atoms, 36 k-points, 7 steps): 24 s on 4 vCPUs (Intel Xeon).", "r²SCAN+rVV10 relaxation (8 atoms, 180 k-points, 2 steps): 9 s on 16 vCPUs (AMD EPYC).", "r²SCAN+rVV10 single point with band energies (8 atoms, 36 k-points, bands at 68 k-points): 7 s on 16 vCPUs (AMD EPYC).", "r²SCAN+rVV10 single point with band energies (8 atoms, 36 k-points, bands at 10 k-points): 8 s on 4 vCPUs (Intel Xeon).", "Together these used 8.1 vCPU-minutes."]}}